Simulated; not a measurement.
{"formula": "CsGeB3O7", "space_group": "Pna2_1", "property": "relaxed structure and ground state", "method": {"name": "r²SCAN+D3", "program": "dft", "in_general": "The crystal is relaxed with density functional theory in a plane-wave PAW code, using r²SCAN+D3, with spin. That is r²SCAN, a meta-GGA functional, with the D3(BJ) correction for dispersion forces. DFT starts from a learned potential's guess (PET-MAD or PET-OMat) where that lies near the starting structure, and from the starting structure too where the guess goes far. A few collinear magnetic orders are tried wherever a moment survives, and the relaxation keeps the starting symmetry unless such an order lowers it. All this is at 0 K, for perfectly ordered crystals, without zero-point energy, spin–orbit coupling or a Hubbard U. D3 adds an attraction between pairs of atoms, whose strength goes by their elements and their numbers of neighbours. It is used with Becke–Johnson damping and without its three-body term. D4 has one, but its pair terms differ too, since they depend on charges and have other fitted numbers. In the binding between layers, chains or molecules, that difference outweighed the triples in about half of 38 crystals that we compared. For some elements the pairs' strength can change abruptly with the number of neighbours, which put steps of up to 75 meV per atom in the energies of their measured crystals as we scaled the cells. Such steps turned up with Cr, Mn, Fe, Co, Ni, Ge, Mo, Tc, Ru, Pd, In, Sn, W, Re, Tl and Pb, though seldom with some of them."}, "notes": ["The dispersion term of r²SCAN+D3 can change abruptly with an atom's number of neighbours. As we scaled measured crystals' cells, this put steps of up to 5 meV per atom in the energies of some with Ge. We didn't check this crystal or its elements' references for such a step. One could make its cell and energy wrong."], "values": {"volume_Å3_per_atom": 13.53, "density_g_per_cm3": 3.58, "formation_energy_eV_per_atom": -2.418, "band_gap_eV": 5.58, "least_direct_gap_eV": 5.58, "magnetic_order": "none"}, "structure": {"cell": {"a": 9.538, "b": 9.729, "c": 6.998}, "sites": [["Cs", "4a", 0.0044, 0.171, 0], ["Ge", "4a", 0.2288, 0.3901, 0.4876], ["B", "4a", 0.0382, 0.72, 0.9521], ["B", "4a", 0.15, 0.566, 0.1927], ["B", "4a", 0.1731, 0.5094, 0.8618], ["O", "4a", 0.0709, 0.6758, 0.1474], ["O", "4a", 0.0911, 0.6164, 0.8124], ["O", "4a", 0.1018, 0.8542, 0.9137], ["O", "4a", 0.1128, 0.2603, 0.4288], ["O", "4a", 0.1841, 0.5487, 0.3817], ["O", "4a", 0.1994, 0.4773, 0.0536], ["O", "4a", 0.2369, 0.422, 0.7356]], "relaxed_in": "r²SCAN+D3", "starting_structure": "a measured one from the Crystallography Open Database", "before_relaxation": {"space_group": "Pna2_1", "cell": {"a": 9.542, "b": 9.823, "c": 7.009}, "sites": [["Cs", "4a", 0.0035, 0.173, 0], ["Ge", "4a", 0.2301, 0.3904, 0.4883], ["B", "4a", 0.0394, 0.7178, 0.9548], ["B", "4a", 0.1524, 0.5646, 0.1914], ["B", "4a", 0.1749, 0.5109, 0.8611], ["O", "4a", 0.0742, 0.6744, 0.1482], ["O", "4a", 0.0919, 0.6163, 0.8131], ["O", "4a", 0.1014, 0.8522, 0.9145], ["O", "4a", 0.1125, 0.2635, 0.432], ["O", "4a", 0.1875, 0.5469, 0.3796], ["O", "4a", 0.2008, 0.4781, 0.0514], ["O", "4a", 0.2386, 0.4247, 0.7342]]}}, "measured": ["Measured at an unlisted temperature: a = 9.542 Å, b = 9.823 Å and c = 7.009 Å (Kong et al., Inorganic Chemistry, 2008; COD 4306484). The relaxed volume is 1.1% smaller. In the measured cell, the relaxed fractional coordinates put every atom within 0.04 Å of its measured place."], "notes_on_the_results": {"notes": ["Relaxed CsGeB₃O₇: space group Pna2_1, 48 atoms in the primitive cell, 13.53 Å³ per atom, 3.58 g/cm³", "Neighbours: Cs has 12 O at 2.97 to 3.83 Å and 1 Ge at 3.74 Å [2 more O at 4.22 to 4.23 Å]. Ge has 4 O (2 at 1.73 and 2 at 1.76 Å) [GeO₄ tetrahedron, angles 106 to 113°]. B1 has 4 O (2 at 1.46, 1 at 1.47 and 1 at 1.49 Å). B2 and B3 have 3 O at 1.35 to 1.40 Å. O1 and O2 have 2 B at 1.35 to 1.49 Å (123 to 125° apart) and 1 Cs at 2.97 to 3.14 Å. O3 and O5 have 1 B at 1.37 to 1.46 Å, 1 Ge at 1.73 to 1.76 Å (B–O–Ge 121 to 125°) and 2 Cs at 3.08 to 3.37 Å. O4 has 1 B at 1.46 Å, 1 Ge at 1.73 Å (B–O–Ge 121°) and 1 Cs at 3.29 Å. O6 has 2 B at 1.38 and 1.40 Å (118° apart) and 2 Cs at 3.27 and 3.53 Å. O7 has 1 B at 1.37 Å, 1 Ge at 1.76 Å (B–O–Ge 136°) and 3 Cs (1 at 3.28, 1 at 3.78 and 1 at 3.83 Å). The shortest Cs–B distance is 3.36 Å.", "Formation energy: −2.418 eV per atom, from bcc Cs (space group Im-3m), Ge (space group Fd-3m), α-rhombohedral B (space group R-3m) and O₂ molecules.", "Magnetism: no moments survive from a start with parallel spins.", "Band gap (r²SCAN+D3): 5.58 eV, direct, at Γ."]}, "run_times": {"this_calculation": ["The learned potential PET-MAD, first guess at the structure, which DFT may not use (48 atoms): 22 s on 4 vCPUs (AMD EPYC).", "r²SCAN+D3 single point, 2 runs (48 atoms): 28 s (72 k-points) and 31 s (16 k-points, spin-polarised) on 16 vCPUs.", "r²SCAN+D3 relaxation (48 atoms, 16 k-points, 7 steps): 88 s on 16 vCPUs (Intel Xeon).", "r²SCAN+D3 single point with band energies, 2 runs (48 atoms, 16 k-points): 17 s (bands at 4 k-points) and 59 s (bands at 47 k-points) on 16 vCPUs (AMD EPYC).", "s-dftd3, D3 dispersion energies at several volumes (48 atoms): 1 s on 4 vCPUs (AMD EPYC).", "Together these used 61 vCPU-minutes."]}}